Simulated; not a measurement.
{"formula": "VMoCo6", "space_group": "P-6m2", "property": "Bader charges", "method": {"name": "r²SCAN, with Bader's analysis of the density", "program": "our DFT code", "known_error": "In our tests on over 100 crystals, our DFT code's and VASP's mean charges of an element differed by 0.01 e in the median, and by about 0.3 e at most, in perchlorates, where our DFT code's match a calculation with all the electrons."}, "notes": ["A Bader charge is not an oxidation state: in a salt it's usually smaller, and in an alloy it also counts how the atoms share the space.", "Our own script averages the atoms' charges, and gives any maximum of the density on a bond between two like atoms of a non-metal or metalloid to those atoms.", "Electrons between the atoms, as in an electride, count as an atom's unless the density has a maximum there.", "The remaining notes are on the crystal's structure and ground state.", "r²SCAN puts the magnetic metals Cr, Fe and Co too low in energy beside many of their compounds, so one that has been made can seem unstable, most of all where that element is among its competing phases.", "r²SCAN can give a metal moments that are too large, or that the real one lacks, and can choose the wrong order."], "values": {"mean_charges_e": {"V": 1.14, "Mo": 0.7, "Co": -0.31}, "mean_basin_volumes_Å3": {"V": 9.1, "Mo": 12.5, "Co": 11.1}}, "structure": {"cell": {"a": 5.024, "c": 4.037}, "sites": [["V", "1a", 0, 0, 0], ["Mo", "1d", "1/3", "2/3", 0.5], ["Co", "3j", 0.5047, 0.4953, 0], ["Co", "3k", 0.8306, 0.1694, 0.5]], "relaxed_in": "r²SCAN", "starting_structure": "a guess, made by putting other elements into a structure that a learned potential had relaxed, and scaling its cell"}, "ground_state": {"method": "r²SCAN", "program": "our DFT code", "energy_above_hull_meV_per_atom": 92, "magnetic_order": "ferrimagnetic"}, "run_times": {"this_property": ["Our DFT code, r²SCAN single point with Bader charges (8 atoms, 1,200 k-points, spin-polarised): 3.1 min on 4 vCPUs (Intel Xeon)."]}}